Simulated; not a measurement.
{"series": "H, at the vacancy that O214 leaves in a stack of amorphous Al₂O₃ on amorphous InGa₃Zn₂O₈, and in stacks made from the same glass, by the channel's share of In among In and Ga", "what_changes": "the channel's share of In among In and Ga, and with it the glass's own bonds and built-in field, as it rearranged when its cations were replaced. So a change between members is partly an accident of this small cell, and needn't have the sign of the mean over a film", "about": "These values are gathered from the members' own records, and the series may have further members that aren't given here. A pair of members is compared in the methods that have both. The methods disagree on it if two put it in opposite orders, each by more than any stated margin, and it's otherwise too close to tell if one is within that margin. Signs are counted likewise. A percentage is null where the mean size is within the margin. Agreement between methods doesn't show that they're right.", "quantities": [{"quantity": "the binding energy against the free atoms or radicals, in eV, with the Fermi level at mid-gap in the material that each member names", "methods_and_checks": [{"for": ["25%: a vacancy of O, with amorphous InGa₃Zn₂O₈", "75%: a vacancy of O, with amorphous In₃GaZn₂O₈"], "about": "Plane-wave PAW DFT, with waves that fade out about a cutoff of 510 eV and end at 561, the one k-point (¼, ¼, ¼) and 0.01 eV of Gaussian smearing. The meta-GGA r²SCAN and the screened hybrid HSE06 each relaxed all the atoms, at a fixed lattice. The learned potential PET-MAD proposed the forms. Each defect is in its lowest held charge, and a group such as OH is whole unless a note says otherwise. A layer's band edges are calculated apart, in the same functional on a k-mesh, and lined up by the potential at its inner atoms. They are the bulk material's, and lack a thin layer's confinement, though a monolayer's are those of the lone sheet. A crystal's have r²SCAN's shift from spin–orbit coupling, which nothing else has, and a glass's lie in the tails of its bands. Against 10 measured activation energies of H₂'s reaction with dangling bonds and of the H's loss, with zero-point terms, HSE06 was 0.35 eV off on average (16% of their size). That missed our marks, but beat predicting no change between like cases. The others' mean misses were: HISS 0.36 eV (17%), r²SCAN 0.39 eV (18%). At the Si and Ge of a channel, its barriers counted from H₂ in the gas were on average 0.33 eV too low (21%), and its energies to free an H atom 0.48 eV too high (18%). Some of the measured barriers count from H₂ dissolved in the oxide, which could move that first error by 0.1 eV (6%) either way. Those are all in Si, SiGe, SiC or SiO₂, and no other material's, passivant's or step's energy was checked. r²SCAN's anharmonic X–H stretches were on average 2.6% from 12 measured ones, some of them on free surfaces. That failed our check, as it did no better between like cases than predicting no change. Against 10 measured levels of dangling bonds at Si and SiC under SiO₂, HSE06 was 0.58 eV off on average (28% of the gap). That failed our check, as it did no better between like cases than predicting no change. On Si its +1/0 levels were on average 0.31 eV too low (28%), and its 0/−1 levels 0.13 eV too high (12%). On SiC those of a C adatom over a second-layer C, which may not be the measured centre, were 2.01 eV too high (62%). Against 46 measured levels of main-group defects in bulk crystals, placed in the middle of such stacks' channels, HSE06 gave a value for 43, and was 0.13 eV off on average (7% of the gap). That missed our marks, but beat predicting no change between like cases. Against 24 measured levels of transition metals placed likewise, HSE06 was 0.18 eV off on average (13% of the gap). That passed our check. Against 9 measured levels in insulators, which are less surely assigned, HSE06 gave a value for 7, and was 0.54 eV off on average (8% of the insulator's calculated gap), mostly too low. That missed our marks, but beat predicting no change between like cases. Against 36 measured valence offsets at insulators, HSE06 was 0.73 eV off on average (36% of their size), mostly too low. That missed our marks, but beat predicting no change between like cases. HSE06's isotropic hyperfine couplings were a median of 22% from 9 measured ones. That missed our marks, but beat predicting no change between like cases."}, {"for": ["50%: a vacancy of O, with amorphous InGaZnO₄"], "about": "Plane-wave PAW DFT, with waves that fade out about a cutoff of 510 eV and end at 561, the one k-point (¼, ¼, ¼) and 0.01 eV of Gaussian smearing. The meta-GGA r²SCAN and the screened hybrid HSE06 each relaxed all the atoms, at a fixed lattice. The learned potential PET-MAD proposed the forms. Each defect is in its lowest held charge, and a group such as OH is whole unless a note says otherwise. A layer's band edges are calculated apart, in the same functional on a k-mesh, and lined up by the potential at its inner atoms. They are the bulk material's, and lack a thin layer's confinement, though a monolayer's are those of the lone sheet. A crystal's have r²SCAN's shift from spin–orbit coupling, which nothing else has, and a glass's lie in the tails of its bands. Against 10 measured activation energies of H₂'s reaction with dangling bonds and of the H's loss, with zero-point terms, HSE06 was 0.35 eV off on average (16% of their size). That missed our marks, but beat predicting no change between like cases. The others' mean misses were: HISS 0.36 eV (17%), r²SCAN 0.39 eV (18%). At the Si and Ge of a channel, its barriers counted from H₂ in the gas were on average 0.33 eV too low (21%), and its energies to free an H atom 0.48 eV too high (18%). Some of the measured barriers count from H₂ dissolved in the oxide, which could move that first error by 0.1 eV (6%) either way. Those are all in Si, SiGe, SiC or SiO₂, and no other material's, passivant's or step's energy was checked. r²SCAN's anharmonic X–H stretches were on average 2.6% from 12 measured ones, some of them on free surfaces. That failed our check, as it did no better between like cases than predicting no change. Against 10 measured levels of dangling bonds at Si and SiC under SiO₂, HSE06 was 0.58 eV off on average (28% of the gap). That failed our check, as it did no better between like cases than predicting no change. On Si its +1/0 levels were on average 0.31 eV too low (28%), and its 0/−1 levels 0.13 eV too high (12%). On SiC those of a C adatom over a second-layer C, which may not be the measured centre, were 2.01 eV too high (62%). Against 46 measured levels of main-group defects in bulk crystals, placed in the middle of such stacks' channels, HSE06 gave a value for 43, and was 0.13 eV off on average (7% of the gap). That missed our marks, but beat predicting no change between like cases. Against 24 measured levels of transition metals placed likewise, HSE06 was 0.18 eV off on average (13% of the gap). That passed our check. Against 9 measured levels in insulators, which are less surely assigned, HSE06 gave a value for 7, and was 0.54 eV off on average (8% of the insulator's calculated gap), mostly too low. That missed our marks, but beat predicting no change between like cases. Against 36 measured valence offsets at insulators, HSE06 was 0.73 eV off on average (36% of their size), mostly too low. That missed our marks, but beat predicting no change between like cases. HSE06's isotropic hyperfine couplings were a median of 22% from 9 measured ones. That missed our marks, but beat predicting no change between like cases. For amorphous Al₂O₃ on amorphous InGaZnO₄, the HSE06 barrier for holes from amorphous InGaZnO₄ into amorphous Al₂O₃, as a mean over its interfaces, is 1.21 eV (127%) under one laboratory's measurement, and has the opposite sign, so which side's band edge is the higher is probably wrong here."}], "members": [{"member": "25%: a vacancy of O, with amorphous InGa₃Zn₂O₈", "note": "At mid-gap HSE06 has the charge +2 when bare, and +3 with the passivant. Bare: In HSE06's charge +2 the atoms that have moved or rebonded reach nearly or right across the cell, so that form may need its own periodic images. In HSE06's charge +3 the passivant has left the vacancy's neighbours, and bonds only to O93. That charge's energies and levels are those of the open vacancy with the passivant beside it. Bare: In r²SCAN charge 0 lies 0.20 eV lower, by its relaxation alone, once the defect has moved to a site nearby, which isn't counted here. Bare: In HSE06 these atoms have left their sites in the clean stack, by up to 1.8 Å: in charge +2, Al148. The energies and levels of such a charge include that rearrangement. With the passivant: In HSE06 these atoms have left their sites in the clean stack, by up to 2.0 Å: in charge +3, Al148; in charge +1, Ga28, Zn48 and Al148. The energies and levels of such a charge include that rearrangement. With the passivant: In HSE06's charge +1 the stack has rebonded well beyond the defect, and an atom over 5 Å away has moved by over 1 Å. Its energy and levels include that rearrangement."}, {"member": "50%: a vacancy of O, with amorphous InGaZnO₄", "note": "At mid-gap HSE06 has the charge +2 when bare, and +3 with the passivant. In HSE06's charge +3 the passivant has left the vacancy's neighbours, and bonds only to O222. The vacancy has itself moved or spread, so that charge's energies and levels include a rearrangement. In HSE06's charge +2 the passivant has left the vacancy's neighbours, and bonds only to O93. That charge's energies and levels are those of the open vacancy with the passivant beside it. This site's other passivants may count from the higher form, so their energies needn't compare with these. Bare: In HSE06's charge +2 the form given has rebonded, so that the defect left the site at which it was made, or spread into the glass. A level to a charge that stayed includes that rearrangement, which needn't be undone when the carrier returns. Bare: In HSE06 these atoms have left their sites in the clean stack, by up to 1.5 Å: in charge 0, Al148. The energies and levels of such a charge include that rearrangement. Bare: In HSE06 the far atoms' potential fits the model of charge +2 poorly, so its correction is less sure. With the passivant: In HSE06's charge +3 the form given has rebonded, so that the defect left the site at which it was made, or spread into the glass. A level to a charge that stayed includes that rearrangement, which needn't be undone when the carrier returns. With the passivant: In HSE06 these atoms have left their sites in the clean stack, by up to 1.9 Å: in charge +1, Zn49 and Al148. The energies and levels of such a charge include that rearrangement. With the passivant: In HSE06 the far atoms' potential fits the model of charge +3 poorly, so its correction is less sure.", "HSE06": 3.97, "HISS": 4.16, "r²SCAN": 3.62}, {"member": "75%: a vacancy of O, with amorphous In₃GaZn₂O₈", "note": "At mid-gap HSE06 has the charge +2 when bare, and +3 with the passivant. In HSE06's charge +3 the passivant has left the vacancy's neighbours, and bonds only to O197. That charge's energies and levels are those of the open vacancy with the passivant beside it. In HSE06's charge +2 the passivant has left the vacancy's neighbours, and bonds only to O80. That charge's energies and levels are those of the open vacancy with the passivant beside it. Bare: In r²SCAN charge +2 lies 0.45 eV lower, by its relaxation alone, once the defect has moved to a site nearby, which isn't counted here. Bare: In HSE06 these atoms have left their sites in the clean stack, by up to 1.5 Å: in charge +2, +1 and 0, Al148. The energies and levels of such a charge include that rearrangement. Bare: In HSE06's charge +2 the stack has rebonded well beyond the defect, and an atom over 5 Å away has moved by over 1 Å. Its energy and levels include that rearrangement. With the passivant: In r²SCAN charge +3 lies 0.24 eV lower, by its relaxation alone, once the defect has moved to a site nearby, which isn't counted here. With the passivant: In HSE06 these atoms have left their sites in the clean stack, by up to 1.7 Å: in charge +3, +2 and +1, Al148. The energies and levels of such a charge include that rearrangement. With the passivant: In HSE06's charge +3 the stack has rebonded well beyond the defect, and an atom over 5 Å away has moved by over 1 Å. Its energy and levels include that rearrangement."}]}, {"quantity": "the energy that passivation takes up, in eV, with atoms exchanged with their elements and the Fermi level at mid-gap in the material that each member names", "methods_and_checks": [{"for": ["25%: a vacancy of O, with amorphous InGa₃Zn₂O₈", "75%: a vacancy of O, with amorphous In₃GaZn₂O₈"], "about": "Plane-wave PAW DFT, with waves that fade out about a cutoff of 510 eV and end at 561, the one k-point (¼, ¼, ¼) and 0.01 eV of Gaussian smearing. The meta-GGA r²SCAN and the screened hybrid HSE06 each relaxed all the atoms, at a fixed lattice. The learned potential PET-MAD proposed the forms. Each defect is in its lowest held charge, and a group such as OH is whole unless a note says otherwise. A layer's band edges are calculated apart, in the same functional on a k-mesh, and lined up by the potential at its inner atoms. They are the bulk material's, and lack a thin layer's confinement, though a monolayer's are those of the lone sheet. A crystal's have r²SCAN's shift from spin–orbit coupling, which nothing else has, and a glass's lie in the tails of its bands. Against 10 measured activation energies of H₂'s reaction with dangling bonds and of the H's loss, with zero-point terms, HSE06 was 0.35 eV off on average (16% of their size). That missed our marks, but beat predicting no change between like cases. The others' mean misses were: HISS 0.36 eV (17%), r²SCAN 0.39 eV (18%). At the Si and Ge of a channel, its barriers counted from H₂ in the gas were on average 0.33 eV too low (21%), and its energies to free an H atom 0.48 eV too high (18%). Some of the measured barriers count from H₂ dissolved in the oxide, which could move that first error by 0.1 eV (6%) either way. Those are all in Si, SiGe, SiC or SiO₂, and no other material's, passivant's or step's energy was checked. r²SCAN's anharmonic X–H stretches were on average 2.6% from 12 measured ones, some of them on free surfaces. That failed our check, as it did no better between like cases than predicting no change. Against 10 measured levels of dangling bonds at Si and SiC under SiO₂, HSE06 was 0.58 eV off on average (28% of the gap). That failed our check, as it did no better between like cases than predicting no change. On Si its +1/0 levels were on average 0.31 eV too low (28%), and its 0/−1 levels 0.13 eV too high (12%). On SiC those of a C adatom over a second-layer C, which may not be the measured centre, were 2.01 eV too high (62%). Against 46 measured levels of main-group defects in bulk crystals, placed in the middle of such stacks' channels, HSE06 gave a value for 43, and was 0.13 eV off on average (7% of the gap). That missed our marks, but beat predicting no change between like cases. Against 24 measured levels of transition metals placed likewise, HSE06 was 0.18 eV off on average (13% of the gap). That passed our check. Against 9 measured levels in insulators, which are less surely assigned, HSE06 gave a value for 7, and was 0.54 eV off on average (8% of the insulator's calculated gap), mostly too low. That missed our marks, but beat predicting no change between like cases. Against 36 measured valence offsets at insulators, HSE06 was 0.73 eV off on average (36% of their size), mostly too low. That missed our marks, but beat predicting no change between like cases. HSE06's isotropic hyperfine couplings were a median of 22% from 9 measured ones. That missed our marks, but beat predicting no change between like cases."}, {"for": ["50%: a vacancy of O, with amorphous InGaZnO₄"], "about": "Plane-wave PAW DFT, with waves that fade out about a cutoff of 510 eV and end at 561, the one k-point (¼, ¼, ¼) and 0.01 eV of Gaussian smearing. The meta-GGA r²SCAN and the screened hybrid HSE06 each relaxed all the atoms, at a fixed lattice. The learned potential PET-MAD proposed the forms. Each defect is in its lowest held charge, and a group such as OH is whole unless a note says otherwise. A layer's band edges are calculated apart, in the same functional on a k-mesh, and lined up by the potential at its inner atoms. They are the bulk material's, and lack a thin layer's confinement, though a monolayer's are those of the lone sheet. A crystal's have r²SCAN's shift from spin–orbit coupling, which nothing else has, and a glass's lie in the tails of its bands. Against 10 measured activation energies of H₂'s reaction with dangling bonds and of the H's loss, with zero-point terms, HSE06 was 0.35 eV off on average (16% of their size). That missed our marks, but beat predicting no change between like cases. The others' mean misses were: HISS 0.36 eV (17%), r²SCAN 0.39 eV (18%). At the Si and Ge of a channel, its barriers counted from H₂ in the gas were on average 0.33 eV too low (21%), and its energies to free an H atom 0.48 eV too high (18%). Some of the measured barriers count from H₂ dissolved in the oxide, which could move that first error by 0.1 eV (6%) either way. Those are all in Si, SiGe, SiC or SiO₂, and no other material's, passivant's or step's energy was checked. r²SCAN's anharmonic X–H stretches were on average 2.6% from 12 measured ones, some of them on free surfaces. That failed our check, as it did no better between like cases than predicting no change. Against 10 measured levels of dangling bonds at Si and SiC under SiO₂, HSE06 was 0.58 eV off on average (28% of the gap). That failed our check, as it did no better between like cases than predicting no change. On Si its +1/0 levels were on average 0.31 eV too low (28%), and its 0/−1 levels 0.13 eV too high (12%). On SiC those of a C adatom over a second-layer C, which may not be the measured centre, were 2.01 eV too high (62%). Against 46 measured levels of main-group defects in bulk crystals, placed in the middle of such stacks' channels, HSE06 gave a value for 43, and was 0.13 eV off on average (7% of the gap). That missed our marks, but beat predicting no change between like cases. Against 24 measured levels of transition metals placed likewise, HSE06 was 0.18 eV off on average (13% of the gap). That passed our check. Against 9 measured levels in insulators, which are less surely assigned, HSE06 gave a value for 7, and was 0.54 eV off on average (8% of the insulator's calculated gap), mostly too low. That missed our marks, but beat predicting no change between like cases. Against 36 measured valence offsets at insulators, HSE06 was 0.73 eV off on average (36% of their size), mostly too low. That missed our marks, but beat predicting no change between like cases. HSE06's isotropic hyperfine couplings were a median of 22% from 9 measured ones. That missed our marks, but beat predicting no change between like cases. For amorphous Al₂O₃ on amorphous InGaZnO₄, the HSE06 barrier for holes from amorphous InGaZnO₄ into amorphous Al₂O₃, as a mean over its interfaces, is 1.21 eV (127%) under one laboratory's measurement, and has the opposite sign, so which side's band edge is the higher is probably wrong here."}], "members": [{"member": "25%: a vacancy of O, with amorphous InGa₃Zn₂O₈", "note": "At mid-gap HSE06 has the charge +2 when bare, and +3 with the passivant. Bare: In HSE06's charge +2 the atoms that have moved or rebonded reach nearly or right across the cell, so that form may need its own periodic images. In HSE06's charge +3 the passivant has left the vacancy's neighbours, and bonds only to O93. That charge's energies and levels are those of the open vacancy with the passivant beside it. Bare: In r²SCAN charge 0 lies 0.20 eV lower, by its relaxation alone, once the defect has moved to a site nearby, which isn't counted here. Bare: In HSE06 these atoms have left their sites in the clean stack, by up to 1.8 Å: in charge +2, Al148. The energies and levels of such a charge include that rearrangement. With the passivant: In HSE06 these atoms have left their sites in the clean stack, by up to 2.0 Å: in charge +3, Al148; in charge +1, Ga28, Zn48 and Al148. The energies and levels of such a charge include that rearrangement. With the passivant: In HSE06's charge +1 the stack has rebonded well beyond the defect, and an atom over 5 Å away has moved by over 1 Å. Its energy and levels include that rearrangement."}, {"member": "50%: a vacancy of O, with amorphous InGaZnO₄", "note": "At mid-gap HSE06 has the charge +2 when bare, and +3 with the passivant. In HSE06's charge +3 the passivant has left the vacancy's neighbours, and bonds only to O222. The vacancy has itself moved or spread, so that charge's energies and levels include a rearrangement. In HSE06's charge +2 the passivant has left the vacancy's neighbours, and bonds only to O93. That charge's energies and levels are those of the open vacancy with the passivant beside it. This site's other passivants may count from the higher form, so their energies needn't compare with these. Bare: In HSE06's charge +2 the form given has rebonded, so that the defect left the site at which it was made, or spread into the glass. A level to a charge that stayed includes that rearrangement, which needn't be undone when the carrier returns. Bare: In HSE06 these atoms have left their sites in the clean stack, by up to 1.5 Å: in charge 0, Al148. The energies and levels of such a charge include that rearrangement. Bare: In HSE06 the far atoms' potential fits the model of charge +2 poorly, so its correction is less sure. With the passivant: In HSE06's charge +3 the form given has rebonded, so that the defect left the site at which it was made, or spread into the glass. A level to a charge that stayed includes that rearrangement, which needn't be undone when the carrier returns. With the passivant: In HSE06 these atoms have left their sites in the clean stack, by up to 1.9 Å: in charge +1, Zn49 and Al148. The energies and levels of such a charge include that rearrangement. With the passivant: In HSE06 the far atoms' potential fits the model of charge +3 poorly, so its correction is less sure.", "HSE06": -1.71, "HISS": -1.9, "r²SCAN": -1.29}, {"member": "75%: a vacancy of O, with amorphous In₃GaZn₂O₈", "note": "At mid-gap HSE06 has the charge +2 when bare, and +3 with the passivant. In HSE06's charge +3 the passivant has left the vacancy's neighbours, and bonds only to O197. That charge's energies and levels are those of the open vacancy with the passivant beside it. In HSE06's charge +2 the passivant has left the vacancy's neighbours, and bonds only to O80. That charge's energies and levels are those of the open vacancy with the passivant beside it. Bare: In r²SCAN charge +2 lies 0.45 eV lower, by its relaxation alone, once the defect has moved to a site nearby, which isn't counted here. Bare: In HSE06 these atoms have left their sites in the clean stack, by up to 1.5 Å: in charge +2, +1 and 0, Al148. The energies and levels of such a charge include that rearrangement. Bare: In HSE06's charge +2 the stack has rebonded well beyond the defect, and an atom over 5 Å away has moved by over 1 Å. Its energy and levels include that rearrangement. With the passivant: In r²SCAN charge +3 lies 0.24 eV lower, by its relaxation alone, once the defect has moved to a site nearby, which isn't counted here. With the passivant: In HSE06 these atoms have left their sites in the clean stack, by up to 1.7 Å: in charge +3, +2 and +1, Al148. The energies and levels of such a charge include that rearrangement. With the passivant: In HSE06's charge +3 the stack has rebonded well beyond the defect, and an atom over 5 Å away has moved by over 1 Å. Its energy and levels include that rearrangement."}]}, {"quantity": "the level +3/+1 with the passivant, in eV over the valence edge of the material that each member names", "methods_and_checks": [{"for": ["25%: a vacancy of O, with amorphous InGa₃Zn₂O₈", "75%: a vacancy of O, with amorphous In₃GaZn₂O₈"], "about": "Plane-wave PAW DFT, with waves that fade out about a cutoff of 510 eV and end at 561, the one k-point (¼, ¼, ¼) and 0.01 eV of Gaussian smearing. The meta-GGA r²SCAN and the screened hybrid HSE06 each relaxed all the atoms, at a fixed lattice. The learned potential PET-MAD proposed the forms. Each defect is in its lowest held charge, and a group such as OH is whole unless a note says otherwise. A layer's band edges are calculated apart, in the same functional on a k-mesh, and lined up by the potential at its inner atoms. They are the bulk material's, and lack a thin layer's confinement, though a monolayer's are those of the lone sheet. A crystal's have r²SCAN's shift from spin–orbit coupling, which nothing else has, and a glass's lie in the tails of its bands. Against 10 measured activation energies of H₂'s reaction with dangling bonds and of the H's loss, with zero-point terms, HSE06 was 0.35 eV off on average (16% of their size). That missed our marks, but beat predicting no change between like cases. The others' mean misses were: HISS 0.36 eV (17%), r²SCAN 0.39 eV (18%). At the Si and Ge of a channel, its barriers counted from H₂ in the gas were on average 0.33 eV too low (21%), and its energies to free an H atom 0.48 eV too high (18%). Some of the measured barriers count from H₂ dissolved in the oxide, which could move that first error by 0.1 eV (6%) either way. Those are all in Si, SiGe, SiC or SiO₂, and no other material's, passivant's or step's energy was checked. r²SCAN's anharmonic X–H stretches were on average 2.6% from 12 measured ones, some of them on free surfaces. That failed our check, as it did no better between like cases than predicting no change. Against 10 measured levels of dangling bonds at Si and SiC under SiO₂, HSE06 was 0.58 eV off on average (28% of the gap). That failed our check, as it did no better between like cases than predicting no change. On Si its +1/0 levels were on average 0.31 eV too low (28%), and its 0/−1 levels 0.13 eV too high (12%). On SiC those of a C adatom over a second-layer C, which may not be the measured centre, were 2.01 eV too high (62%). Against 46 measured levels of main-group defects in bulk crystals, placed in the middle of such stacks' channels, HSE06 gave a value for 43, and was 0.13 eV off on average (7% of the gap). That missed our marks, but beat predicting no change between like cases. Against 24 measured levels of transition metals placed likewise, HSE06 was 0.18 eV off on average (13% of the gap). That passed our check. Against 9 measured levels in insulators, which are less surely assigned, HSE06 gave a value for 7, and was 0.54 eV off on average (8% of the insulator's calculated gap), mostly too low. That missed our marks, but beat predicting no change between like cases. Against 36 measured valence offsets at insulators, HSE06 was 0.73 eV off on average (36% of their size), mostly too low. That missed our marks, but beat predicting no change between like cases. HSE06's isotropic hyperfine couplings were a median of 22% from 9 measured ones. That missed our marks, but beat predicting no change between like cases."}, {"for": ["50%: a vacancy of O, with amorphous InGaZnO₄"], "about": "Plane-wave PAW DFT, with waves that fade out about a cutoff of 510 eV and end at 561, the one k-point (¼, ¼, ¼) and 0.01 eV of Gaussian smearing. The meta-GGA r²SCAN and the screened hybrid HSE06 each relaxed all the atoms, at a fixed lattice. The learned potential PET-MAD proposed the forms. Each defect is in its lowest held charge, and a group such as OH is whole unless a note says otherwise. A layer's band edges are calculated apart, in the same functional on a k-mesh, and lined up by the potential at its inner atoms. They are the bulk material's, and lack a thin layer's confinement, though a monolayer's are those of the lone sheet. A crystal's have r²SCAN's shift from spin–orbit coupling, which nothing else has, and a glass's lie in the tails of its bands. Against 10 measured activation energies of H₂'s reaction with dangling bonds and of the H's loss, with zero-point terms, HSE06 was 0.35 eV off on average (16% of their size). That missed our marks, but beat predicting no change between like cases. The others' mean misses were: HISS 0.36 eV (17%), r²SCAN 0.39 eV (18%). At the Si and Ge of a channel, its barriers counted from H₂ in the gas were on average 0.33 eV too low (21%), and its energies to free an H atom 0.48 eV too high (18%). Some of the measured barriers count from H₂ dissolved in the oxide, which could move that first error by 0.1 eV (6%) either way. Those are all in Si, SiGe, SiC or SiO₂, and no other material's, passivant's or step's energy was checked. r²SCAN's anharmonic X–H stretches were on average 2.6% from 12 measured ones, some of them on free surfaces. That failed our check, as it did no better between like cases than predicting no change. Against 10 measured levels of dangling bonds at Si and SiC under SiO₂, HSE06 was 0.58 eV off on average (28% of the gap). That failed our check, as it did no better between like cases than predicting no change. On Si its +1/0 levels were on average 0.31 eV too low (28%), and its 0/−1 levels 0.13 eV too high (12%). On SiC those of a C adatom over a second-layer C, which may not be the measured centre, were 2.01 eV too high (62%). Against 46 measured levels of main-group defects in bulk crystals, placed in the middle of such stacks' channels, HSE06 gave a value for 43, and was 0.13 eV off on average (7% of the gap). That missed our marks, but beat predicting no change between like cases. Against 24 measured levels of transition metals placed likewise, HSE06 was 0.18 eV off on average (13% of the gap). That passed our check. Against 9 measured levels in insulators, which are less surely assigned, HSE06 gave a value for 7, and was 0.54 eV off on average (8% of the insulator's calculated gap), mostly too low. That missed our marks, but beat predicting no change between like cases. Against 36 measured valence offsets at insulators, HSE06 was 0.73 eV off on average (36% of their size), mostly too low. That missed our marks, but beat predicting no change between like cases. HSE06's isotropic hyperfine couplings were a median of 22% from 9 measured ones. That missed our marks, but beat predicting no change between like cases. For amorphous Al₂O₃ on amorphous InGaZnO₄, the HSE06 barrier for holes from amorphous InGaZnO₄ into amorphous Al₂O₃, as a mean over its interfaces, is 1.21 eV (127%) under one laboratory's measurement, and has the opposite sign, so which side's band edge is the higher is probably wrong here."}], "members": [{"member": "25%: a vacancy of O, with amorphous InGa₃Zn₂O₈", "note": "In HSE06's charge +3 the passivant has left the vacancy's neighbours, and bonds only to O93. That charge's energies and levels are those of the open vacancy with the passivant beside it. Bare: In r²SCAN charge 0 lies 0.20 eV lower, by its relaxation alone, once the defect has moved to a site nearby, which isn't counted here. Bare: In HSE06 these atoms have left their sites in the clean stack, by up to 1.8 Å: in charge +2, Al148. The energies and levels of such a charge include that rearrangement. With the passivant: In HSE06 these atoms have left their sites in the clean stack, by up to 2.0 Å: in charge +3, Al148; in charge +1, Ga28, Zn48 and Al148. The energies and levels of such a charge include that rearrangement. With the passivant: In HSE06's charge +1 the stack has rebonded well beyond the defect, and an atom over 5 Å away has moved by over 1 Å. Its energy and levels include that rearrangement."}, {"member": "50%: a vacancy of O, with amorphous InGaZnO₄", "note": "In HSE06's charge +3 the passivant has left the vacancy's neighbours, and bonds only to O222. The vacancy has itself moved or spread, so that charge's energies and levels include a rearrangement. In HSE06's charge +2 the passivant has left the vacancy's neighbours, and bonds only to O93. That charge's energies and levels are those of the open vacancy with the passivant beside it. This site's other passivants may count from the higher form, so their energies needn't compare with these. Bare: In HSE06's charge +2 the form given has rebonded, so that the defect left the site at which it was made, or spread into the glass. A level to a charge that stayed includes that rearrangement, which needn't be undone when the carrier returns. Bare: In HSE06 these atoms have left their sites in the clean stack, by up to 1.5 Å: in charge 0, Al148. The energies and levels of such a charge include that rearrangement. Bare: In HSE06 the far atoms' potential fits the model of charge +2 poorly, so its correction is less sure. With the passivant: In HSE06's charge +3 the form given has rebonded, so that the defect left the site at which it was made, or spread into the glass. A level to a charge that stayed includes that rearrangement, which needn't be undone when the carrier returns. With the passivant: In HSE06 these atoms have left their sites in the clean stack, by up to 1.9 Å: in charge +1, Zn49 and Al148. The energies and levels of such a charge include that rearrangement. With the passivant: In HSE06 the far atoms' potential fits the model of charge +3 poorly, so its correction is less sure.", "HSE06": 3.4, "HISS": 3.99, "TASK": 2.53, "r²SCAN": 2.48}, {"member": "75%: a vacancy of O, with amorphous In₃GaZn₂O₈", "note": "In HSE06's charge +3 the passivant has left the vacancy's neighbours, and bonds only to O197. That charge's energies and levels are those of the open vacancy with the passivant beside it. In HSE06's charge +2 the passivant has left the vacancy's neighbours, and bonds only to O80. That charge's energies and levels are those of the open vacancy with the passivant beside it. Bare: In r²SCAN charge +2 lies 0.45 eV lower, by its relaxation alone, once the defect has moved to a site nearby, which isn't counted here. Bare: In HSE06 these atoms have left their sites in the clean stack, by up to 1.5 Å: in charge +2, +1 and 0, Al148. The energies and levels of such a charge include that rearrangement. Bare: In HSE06's charge +2 the stack has rebonded well beyond the defect, and an atom over 5 Å away has moved by over 1 Å. Its energy and levels include that rearrangement. With the passivant: In r²SCAN charge +3 lies 0.24 eV lower, by its relaxation alone, once the defect has moved to a site nearby, which isn't counted here. With the passivant: In HSE06 these atoms have left their sites in the clean stack, by up to 1.7 Å: in charge +3, +2 and +1, Al148. The energies and levels of such a charge include that rearrangement. With the passivant: In HSE06's charge +3 the stack has rebonded well beyond the defect, and an atom over 5 Å away has moved by over 1 Å. Its energy and levels include that rearrangement."}]}, {"quantity": "the level +3/+2 with the passivant, in eV over the valence edge of the material that each member names", "methods_and_checks": [{"for": ["50%: a vacancy of O, with amorphous InGaZnO₄"], "about": "Plane-wave PAW DFT, with waves that fade out about a cutoff of 510 eV and end at 561, the one k-point (¼, ¼, ¼) and 0.01 eV of Gaussian smearing. The meta-GGA r²SCAN and the screened hybrid HSE06 each relaxed all the atoms, at a fixed lattice. The learned potential PET-MAD proposed the forms. Each defect is in its lowest held charge, and a group such as OH is whole unless a note says otherwise. A layer's band edges are calculated apart, in the same functional on a k-mesh, and lined up by the potential at its inner atoms. They are the bulk material's, and lack a thin layer's confinement, though a monolayer's are those of the lone sheet. A crystal's have r²SCAN's shift from spin–orbit coupling, which nothing else has, and a glass's lie in the tails of its bands. Against 10 measured activation energies of H₂'s reaction with dangling bonds and of the H's loss, with zero-point terms, HSE06 was 0.35 eV off on average (16% of their size). That missed our marks, but beat predicting no change between like cases. The others' mean misses were: HISS 0.36 eV (17%), r²SCAN 0.39 eV (18%). At the Si and Ge of a channel, its barriers counted from H₂ in the gas were on average 0.33 eV too low (21%), and its energies to free an H atom 0.48 eV too high (18%). Some of the measured barriers count from H₂ dissolved in the oxide, which could move that first error by 0.1 eV (6%) either way. Those are all in Si, SiGe, SiC or SiO₂, and no other material's, passivant's or step's energy was checked. r²SCAN's anharmonic X–H stretches were on average 2.6% from 12 measured ones, some of them on free surfaces. That failed our check, as it did no better between like cases than predicting no change. Against 10 measured levels of dangling bonds at Si and SiC under SiO₂, HSE06 was 0.58 eV off on average (28% of the gap). That failed our check, as it did no better between like cases than predicting no change. On Si its +1/0 levels were on average 0.31 eV too low (28%), and its 0/−1 levels 0.13 eV too high (12%). On SiC those of a C adatom over a second-layer C, which may not be the measured centre, were 2.01 eV too high (62%). Against 46 measured levels of main-group defects in bulk crystals, placed in the middle of such stacks' channels, HSE06 gave a value for 43, and was 0.13 eV off on average (7% of the gap). That missed our marks, but beat predicting no change between like cases. Against 24 measured levels of transition metals placed likewise, HSE06 was 0.18 eV off on average (13% of the gap). That passed our check. Against 9 measured levels in insulators, which are less surely assigned, HSE06 gave a value for 7, and was 0.54 eV off on average (8% of the insulator's calculated gap), mostly too low. That missed our marks, but beat predicting no change between like cases. Against 36 measured valence offsets at insulators, HSE06 was 0.73 eV off on average (36% of their size), mostly too low. That missed our marks, but beat predicting no change between like cases. HSE06's isotropic hyperfine couplings were a median of 22% from 9 measured ones. That missed our marks, but beat predicting no change between like cases. For amorphous Al₂O₃ on amorphous InGaZnO₄, the HSE06 barrier for holes from amorphous InGaZnO₄ into amorphous Al₂O₃, as a mean over its interfaces, is 1.21 eV (127%) under one laboratory's measurement, and has the opposite sign, so which side's band edge is the higher is probably wrong here."}, {"for": ["75%: a vacancy of O, with amorphous In₃GaZn₂O₈"], "about": "Plane-wave PAW DFT, with waves that fade out about a cutoff of 510 eV and end at 561, the one k-point (¼, ¼, ¼) and 0.01 eV of Gaussian smearing. The meta-GGA r²SCAN and the screened hybrid HSE06 each relaxed all the atoms, at a fixed lattice. The learned potential PET-MAD proposed the forms. Each defect is in its lowest held charge, and a group such as OH is whole unless a note says otherwise. A layer's band edges are calculated apart, in the same functional on a k-mesh, and lined up by the potential at its inner atoms. They are the bulk material's, and lack a thin layer's confinement, though a monolayer's are those of the lone sheet. A crystal's have r²SCAN's shift from spin–orbit coupling, which nothing else has, and a glass's lie in the tails of its bands. Against 10 measured activation energies of H₂'s reaction with dangling bonds and of the H's loss, with zero-point terms, HSE06 was 0.35 eV off on average (16% of their size). That missed our marks, but beat predicting no change between like cases. The others' mean misses were: HISS 0.36 eV (17%), r²SCAN 0.39 eV (18%). At the Si and Ge of a channel, its barriers counted from H₂ in the gas were on average 0.33 eV too low (21%), and its energies to free an H atom 0.48 eV too high (18%). Some of the measured barriers count from H₂ dissolved in the oxide, which could move that first error by 0.1 eV (6%) either way. Those are all in Si, SiGe, SiC or SiO₂, and no other material's, passivant's or step's energy was checked. r²SCAN's anharmonic X–H stretches were on average 2.6% from 12 measured ones, some of them on free surfaces. That failed our check, as it did no better between like cases than predicting no change. Against 10 measured levels of dangling bonds at Si and SiC under SiO₂, HSE06 was 0.58 eV off on average (28% of the gap). That failed our check, as it did no better between like cases than predicting no change. On Si its +1/0 levels were on average 0.31 eV too low (28%), and its 0/−1 levels 0.13 eV too high (12%). On SiC those of a C adatom over a second-layer C, which may not be the measured centre, were 2.01 eV too high (62%). Against 46 measured levels of main-group defects in bulk crystals, placed in the middle of such stacks' channels, HSE06 gave a value for 43, and was 0.13 eV off on average (7% of the gap). That missed our marks, but beat predicting no change between like cases. Against 24 measured levels of transition metals placed likewise, HSE06 was 0.18 eV off on average (13% of the gap). That passed our check. Against 9 measured levels in insulators, which are less surely assigned, HSE06 gave a value for 7, and was 0.54 eV off on average (8% of the insulator's calculated gap), mostly too low. That missed our marks, but beat predicting no change between like cases. Against 36 measured valence offsets at insulators, HSE06 was 0.73 eV off on average (36% of their size), mostly too low. That missed our marks, but beat predicting no change between like cases. HSE06's isotropic hyperfine couplings were a median of 22% from 9 measured ones. That missed our marks, but beat predicting no change between like cases."}], "members": [{"member": "50%: a vacancy of O, with amorphous InGaZnO₄", "note": "In HSE06 these two charges are never the lowest together. In HSE06's charge +3 the passivant has left the vacancy's neighbours, and bonds only to O222. The vacancy has itself moved or spread, so that charge's energies and levels include a rearrangement. In HSE06's charge +2 the passivant has left the vacancy's neighbours, and bonds only to O93. That charge's energies and levels are those of the open vacancy with the passivant beside it. This site's other passivants may count from the higher form, so their energies needn't compare with these. Bare: In HSE06's charge +2 the form given has rebonded, so that the defect left the site at which it was made, or spread into the glass. A level to a charge that stayed includes that rearrangement, which needn't be undone when the carrier returns. Bare: In HSE06 these atoms have left their sites in the clean stack, by up to 1.5 Å: in charge 0, Al148. The energies and levels of such a charge include that rearrangement. Bare: In HSE06 the far atoms' potential fits the model of charge +2 poorly, so its correction is less sure. With the passivant: In HSE06's charge +3 the form given has rebonded, so that the defect left the site at which it was made, or spread into the glass. A level to a charge that stayed includes that rearrangement, which needn't be undone when the carrier returns. With the passivant: In HSE06 these atoms have left their sites in the clean stack, by up to 1.9 Å: in charge +1, Zn49 and Al148. The energies and levels of such a charge include that rearrangement. With the passivant: In HSE06 the far atoms' potential fits the model of charge +3 poorly, so its correction is less sure.", "HSE06": 4.73, "HISS": 5.51, "TASK": 4.15, "r²SCAN": 3.76}, {"member": "75%: a vacancy of O, with amorphous In₃GaZn₂O₈", "note": "In HSE06 these two charges are never the lowest together. In HSE06's charge +3 the passivant has left the vacancy's neighbours, and bonds only to O197. That charge's energies and levels are those of the open vacancy with the passivant beside it. In HSE06's charge +2 the passivant has left the vacancy's neighbours, and bonds only to O80. That charge's energies and levels are those of the open vacancy with the passivant beside it. Bare: In r²SCAN charge +2 lies 0.45 eV lower, by its relaxation alone, once the defect has moved to a site nearby, which isn't counted here. Bare: In HSE06 these atoms have left their sites in the clean stack, by up to 1.5 Å: in charge +2, +1 and 0, Al148. The energies and levels of such a charge include that rearrangement. Bare: In HSE06's charge +2 the stack has rebonded well beyond the defect, and an atom over 5 Å away has moved by over 1 Å. Its energy and levels include that rearrangement. With the passivant: In r²SCAN charge +3 lies 0.24 eV lower, by its relaxation alone, once the defect has moved to a site nearby, which isn't counted here. With the passivant: In HSE06 these atoms have left their sites in the clean stack, by up to 1.7 Å: in charge +3, +2 and +1, Al148. The energies and levels of such a charge include that rearrangement. With the passivant: In HSE06's charge +3 the stack has rebonded well beyond the defect, and an atom over 5 Å away has moved by over 1 Å. Its energy and levels include that rearrangement."}]}, {"quantity": "the level +2/+1 with the passivant, in eV over the valence edge of the material that each member names", "methods_and_checks": [{"for": ["50%: a vacancy of O, with amorphous InGaZnO₄"], "about": "Plane-wave PAW DFT, with waves that fade out about a cutoff of 510 eV and end at 561, the one k-point (¼, ¼, ¼) and 0.01 eV of Gaussian smearing. The meta-GGA r²SCAN and the screened hybrid HSE06 each relaxed all the atoms, at a fixed lattice. The learned potential PET-MAD proposed the forms. Each defect is in its lowest held charge, and a group such as OH is whole unless a note says otherwise. A layer's band edges are calculated apart, in the same functional on a k-mesh, and lined up by the potential at its inner atoms. They are the bulk material's, and lack a thin layer's confinement, though a monolayer's are those of the lone sheet. A crystal's have r²SCAN's shift from spin–orbit coupling, which nothing else has, and a glass's lie in the tails of its bands. Against 10 measured activation energies of H₂'s reaction with dangling bonds and of the H's loss, with zero-point terms, HSE06 was 0.35 eV off on average (16% of their size). That missed our marks, but beat predicting no change between like cases. The others' mean misses were: HISS 0.36 eV (17%), r²SCAN 0.39 eV (18%). At the Si and Ge of a channel, its barriers counted from H₂ in the gas were on average 0.33 eV too low (21%), and its energies to free an H atom 0.48 eV too high (18%). Some of the measured barriers count from H₂ dissolved in the oxide, which could move that first error by 0.1 eV (6%) either way. Those are all in Si, SiGe, SiC or SiO₂, and no other material's, passivant's or step's energy was checked. r²SCAN's anharmonic X–H stretches were on average 2.6% from 12 measured ones, some of them on free surfaces. That failed our check, as it did no better between like cases than predicting no change. Against 10 measured levels of dangling bonds at Si and SiC under SiO₂, HSE06 was 0.58 eV off on average (28% of the gap). That failed our check, as it did no better between like cases than predicting no change. On Si its +1/0 levels were on average 0.31 eV too low (28%), and its 0/−1 levels 0.13 eV too high (12%). On SiC those of a C adatom over a second-layer C, which may not be the measured centre, were 2.01 eV too high (62%). Against 46 measured levels of main-group defects in bulk crystals, placed in the middle of such stacks' channels, HSE06 gave a value for 43, and was 0.13 eV off on average (7% of the gap). That missed our marks, but beat predicting no change between like cases. Against 24 measured levels of transition metals placed likewise, HSE06 was 0.18 eV off on average (13% of the gap). That passed our check. Against 9 measured levels in insulators, which are less surely assigned, HSE06 gave a value for 7, and was 0.54 eV off on average (8% of the insulator's calculated gap), mostly too low. That missed our marks, but beat predicting no change between like cases. Against 36 measured valence offsets at insulators, HSE06 was 0.73 eV off on average (36% of their size), mostly too low. That missed our marks, but beat predicting no change between like cases. HSE06's isotropic hyperfine couplings were a median of 22% from 9 measured ones. That missed our marks, but beat predicting no change between like cases. For amorphous Al₂O₃ on amorphous InGaZnO₄, the HSE06 barrier for holes from amorphous InGaZnO₄ into amorphous Al₂O₃, as a mean over its interfaces, is 1.21 eV (127%) under one laboratory's measurement, and has the opposite sign, so which side's band edge is the higher is probably wrong here."}, {"for": ["75%: a vacancy of O, with amorphous In₃GaZn₂O₈"], "about": "Plane-wave PAW DFT, with waves that fade out about a cutoff of 510 eV and end at 561, the one k-point (¼, ¼, ¼) and 0.01 eV of Gaussian smearing. The meta-GGA r²SCAN and the screened hybrid HSE06 each relaxed all the atoms, at a fixed lattice. The learned potential PET-MAD proposed the forms. Each defect is in its lowest held charge, and a group such as OH is whole unless a note says otherwise. A layer's band edges are calculated apart, in the same functional on a k-mesh, and lined up by the potential at its inner atoms. They are the bulk material's, and lack a thin layer's confinement, though a monolayer's are those of the lone sheet. A crystal's have r²SCAN's shift from spin–orbit coupling, which nothing else has, and a glass's lie in the tails of its bands. Against 10 measured activation energies of H₂'s reaction with dangling bonds and of the H's loss, with zero-point terms, HSE06 was 0.35 eV off on average (16% of their size). That missed our marks, but beat predicting no change between like cases. The others' mean misses were: HISS 0.36 eV (17%), r²SCAN 0.39 eV (18%). At the Si and Ge of a channel, its barriers counted from H₂ in the gas were on average 0.33 eV too low (21%), and its energies to free an H atom 0.48 eV too high (18%). Some of the measured barriers count from H₂ dissolved in the oxide, which could move that first error by 0.1 eV (6%) either way. Those are all in Si, SiGe, SiC or SiO₂, and no other material's, passivant's or step's energy was checked. r²SCAN's anharmonic X–H stretches were on average 2.6% from 12 measured ones, some of them on free surfaces. That failed our check, as it did no better between like cases than predicting no change. Against 10 measured levels of dangling bonds at Si and SiC under SiO₂, HSE06 was 0.58 eV off on average (28% of the gap). That failed our check, as it did no better between like cases than predicting no change. On Si its +1/0 levels were on average 0.31 eV too low (28%), and its 0/−1 levels 0.13 eV too high (12%). On SiC those of a C adatom over a second-layer C, which may not be the measured centre, were 2.01 eV too high (62%). Against 46 measured levels of main-group defects in bulk crystals, placed in the middle of such stacks' channels, HSE06 gave a value for 43, and was 0.13 eV off on average (7% of the gap). That missed our marks, but beat predicting no change between like cases. Against 24 measured levels of transition metals placed likewise, HSE06 was 0.18 eV off on average (13% of the gap). That passed our check. Against 9 measured levels in insulators, which are less surely assigned, HSE06 gave a value for 7, and was 0.54 eV off on average (8% of the insulator's calculated gap), mostly too low. That missed our marks, but beat predicting no change between like cases. Against 36 measured valence offsets at insulators, HSE06 was 0.73 eV off on average (36% of their size), mostly too low. That missed our marks, but beat predicting no change between like cases. HSE06's isotropic hyperfine couplings were a median of 22% from 9 measured ones. That missed our marks, but beat predicting no change between like cases."}], "members": [{"member": "50%: a vacancy of O, with amorphous InGaZnO₄", "note": "In HSE06 these two charges are never the lowest together. In HSE06's charge +3 the passivant has left the vacancy's neighbours, and bonds only to O222. The vacancy has itself moved or spread, so that charge's energies and levels include a rearrangement. In HSE06's charge +2 the passivant has left the vacancy's neighbours, and bonds only to O93. That charge's energies and levels are those of the open vacancy with the passivant beside it. This site's other passivants may count from the higher form, so their energies needn't compare with these. Bare: In HSE06's charge +2 the form given has rebonded, so that the defect left the site at which it was made, or spread into the glass. A level to a charge that stayed includes that rearrangement, which needn't be undone when the carrier returns. Bare: In HSE06 these atoms have left their sites in the clean stack, by up to 1.5 Å: in charge 0, Al148. The energies and levels of such a charge include that rearrangement. Bare: In HSE06 the far atoms' potential fits the model of charge +2 poorly, so its correction is less sure. With the passivant: In HSE06's charge +3 the form given has rebonded, so that the defect left the site at which it was made, or spread into the glass. A level to a charge that stayed includes that rearrangement, which needn't be undone when the carrier returns. With the passivant: In HSE06 these atoms have left their sites in the clean stack, by up to 1.9 Å: in charge +1, Zn49 and Al148. The energies and levels of such a charge include that rearrangement. With the passivant: In HSE06 the far atoms' potential fits the model of charge +3 poorly, so its correction is less sure.", "HSE06": 2.06, "HISS": 2.48, "TASK": 0.91, "r²SCAN": 1.2}, {"member": "75%: a vacancy of O, with amorphous In₃GaZn₂O₈", "note": "In HSE06 these two charges are never the lowest together. In HSE06's charge +3 the passivant has left the vacancy's neighbours, and bonds only to O197. That charge's energies and levels are those of the open vacancy with the passivant beside it. In HSE06's charge +2 the passivant has left the vacancy's neighbours, and bonds only to O80. That charge's energies and levels are those of the open vacancy with the passivant beside it. Bare: In r²SCAN charge +2 lies 0.45 eV lower, by its relaxation alone, once the defect has moved to a site nearby, which isn't counted here. Bare: In HSE06 these atoms have left their sites in the clean stack, by up to 1.5 Å: in charge +2, +1 and 0, Al148. The energies and levels of such a charge include that rearrangement. Bare: In HSE06's charge +2 the stack has rebonded well beyond the defect, and an atom over 5 Å away has moved by over 1 Å. Its energy and levels include that rearrangement. With the passivant: In r²SCAN charge +3 lies 0.24 eV lower, by its relaxation alone, once the defect has moved to a site nearby, which isn't counted here. With the passivant: In HSE06 these atoms have left their sites in the clean stack, by up to 1.7 Å: in charge +3, +2 and +1, Al148. The energies and levels of such a charge include that rearrangement. With the passivant: In HSE06's charge +3 the stack has rebonded well beyond the defect, and an atom over 5 Å away has moved by over 1 Å. Its energy and levels include that rearrangement.", "HSE06": 1.44, "HISS": 1.84, "TASK": 0.15, "r²SCAN": 0.5}], "agreement": {"margin": 0.05, "HISS against HSE06": {"on_each_member's_sign": {"agree": 2, "disagree": 0}, "on_each_pair's_order": {"agree": 1, "disagree": 0}, "mean_difference": 0.41, "mean_absolute_difference_as_percent_of_the_mean_size": 23.4, "mean_absolute_difference_in_changes_between_members_as_percent_of_their_mean_size": 3.2}, "TASK against HSE06": {"on_each_member's_sign": {"agree": 2, "disagree": 0}, "on_each_pair's_order": {"agree": 1, "disagree": 0}, "mean_difference": -1.22, "mean_absolute_difference_as_percent_of_the_mean_size": 69.7, "mean_absolute_difference_in_changes_between_members_as_percent_of_their_mean_size": 22.6}, "r²SCAN against HSE06": {"on_each_member's_sign": {"agree": 2, "disagree": 0}, "on_each_pair's_order": {"agree": 1, "disagree": 0}, "mean_difference": -0.9, "mean_absolute_difference_as_percent_of_the_mean_size": 51.4, "mean_absolute_difference_in_changes_between_members_as_percent_of_their_mean_size": 12.9}}}]}